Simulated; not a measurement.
{"formula": "C3H7NO", "space_group": "P-1", "property": "refractive index and optical absorption", "method": {"name": "r²SCAN+rVV10 by independent particles, moved to HSE06's gap, without excitons, local fields, phonons or spin–orbit coupling", "program": "dft", "known_error": "In our tests on three crystals of molecules or rare-gas atoms the refractive index was 6 to 9% too high, partly because their relaxed cells are denser than the measured ones."}, "notes": ["Local fields, which are strong in a molecule or a molecular ion, would lower the index most along its bonds, and can halve the birefringence, though they hardly changed a carbonate's.", "The onsets rest on HSE06's gap, which is too narrow in such crystals, and leave out excitons, which lower a real edge and so take back much of that error, or reverse it. In our two tests, that gap lay 0.3 and 0.4 eV above the measured edge of absorption.", "The remaining notes are on the crystal's structure and ground state.", "In a crystal of molecules, the gap in r²SCAN+rVV10 was typically 35 to 45% narrower than by G₀W₀ in our tests."], "structure": {"cell": {"a": 5.857, "b": 6.726, "c": 10.213, "alpha": 76.77, "beta": 87.73, "gamma": 75.94}, "sites": [["C", "2i", 0.1245, 0.2665, 0.3593], ["C", "2i", 0.1504, 0.1656, 0.6045], ["C", "2i", 0.2352, 0.6823, 0.5127], ["C", "2i", 0.2927, 0.8323, 0.9189], ["C", "2i", 0.3173, 0.3273, 0.9785], ["C", "2i", 0.3544, 0.7808, 0.1637], ["H", "2i", -0.001, 0.3368, 0.2741], ["H", "2i", 0.0742, 0.0433, 0.6663], ["H", "2i", 0.1419, 0.2869, 0.6613], ["H", "2i", 0.1466, 0.7552, 0.9367], ["H", "2i", 0.2003, 0.7141, 0.18], ["H", "2i", 0.2225, 1.0025, 0.9026], ["H", "2i", 0.2708, 0.3419, 0.0821], ["H", "2i", 0.284, 0.5545, 0.4596], ["H", "2i", 0.3061, 0.8139, 0.4591], ["H", "2i", 0.3014, 0.947, 0.168], ["H", "2i", 0.3131, 0.6294, 0.6136], ["H", "2i", 0.3327, 0.0965, 0.5843], ["H", "2i", 0.3879, 0.7968, 0.8298], ["H", "2i", 0.4874, 0.6987, 0.2415], ["O", "2i", 0.1695, 0.3844, 0.8862], ["O", "2i", 0.3384, 0.2118, 0.3432], ["N", "2i", 0.0183, 0.2514, 0.479], ["N", "2i", 0.4528, 0.7573, 0.0342]], "relaxed_in": "r²SCAN+rVV10", "starting_structure": "a measured one from the Crystallography Open Database"}, "values": {"refractive_index_at_long_wavelengths": 1.6, "electronic_permittivity": 2.55, "refractive_index_at_589_nm": 1.61, "refractive_index_at_589_nm_by_polarisation": {"at 8° from b": 1.49, "at 17° from c": 1.62, "at 24° from a": 1.72}, "birefringence_at_long_wavelengths": 0.21, "birefringence_at_589_nm": 0.227, "abbe_number": 47, "onset_of_direct_absorption_at_1_per_μm_eV": 5.85, "onset_above_band_gap_eV": 0.14, "onset_of_direct_absorption_at_10_per_μm_eV": 6.14, "direct_absorption_at_589_nm_per_μm": 0, "efficiency_of_an_ideal_solar_cell_0.5_μm_thick_by_direct_absorption_percent": 0.0}, "ground_state": {"method": "r²SCAN+rVV10", "program": "dft", "energy_above_hull_meV_per_atom": 136, "magnetic_order": "none"}, "notes_on_the_results": {"notes": ["Every transition is moved up by 1.09 eV, which makes the least direct gap 5.83 eV, as in HSE06. The band gap in HSE06 is 5.72 eV, and without phonons nothing is absorbed between the two.", "The transition across r²SCAN+rVV10's least direct gap, at Γ, is weak: its Kane energy 2|p|²/m is 0.17 eV, as a mean over polarisations. The first transition at that point whose mean Kane energy is 1 eV or more lies 0.39 eV higher.", "Some polarisation reaches 1 per μm at 5.83 eV, and at 6.18 eV all of them do, a spread of 0.35 eV. The first polarisation lies at 33° from a and the last at 21° from b, 87° apart.", "Up to 13 eV, the mean ε₂, smoothed by 0.1 eV, has peaks of 3.3 at 6.4 eV and 1.9 at 10.0 eV.", "The remaining notes are on the crystal's structure and ground state.", "Its volume ends 7% smaller than in the measured structure from which it began. The calculation leaves out thermal and zero-point expansion."]}, "run_times": {"this_property": ["HSE06 single point with band energies (48 atoms, 18 k-points, bands at 6 k-points): 16 s on 16 vCPUs (AMD EPYC).", "r²SCAN+rVV10 single point with independent-particle optics (48 atoms, 60 k-points, 163 bands, k·p interpolation between the k-points): 36 s on 16 vCPUs (Intel Xeon).", "r²SCAN+rVV10 single point with independent-particle optics (48 atoms, 60 k-points, 1 k-point for the optics, 73 empty bands): 16 s on 16 vCPUs (AMD EPYC).", "Together these used 18 vCPU-minutes."]}}